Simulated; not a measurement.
{"step": "AlH3(N(CH3)3)* → AlH2(N(CH3)3)* + H*", "covered_by": "CH2CHCH2*, 3 in the cell, or 3.3 a nm²", "face": "CoAl(110)", "about": "Part of a network of reactions for the thermal atomic layer deposition of CoAl on itself. The slab was cut from the crystal at rev-vdW-DF2's lattice (a = 2.839 Å), and is 6.2 Å thick, with its lowest 50% of atoms held and Al and Co outermost. It's the face that NiAl and RhAl have lowest in rev-vdW-DF2, and its surface energy is 5% above that of CoAl's own lowest, (210), at the middle of the film's range of chemical potentials. In rev-vdW-DF2's tests of this slab with Cl, CO and an adatom, a finer k-mesh than the energies' moved an energy of adsorption by up to 0.02 eV (0.8%), a wider cell (where the site was the same) by 0.006 eV (0.3%), and more held layers by 0.04 eV (1.9%), where the percentages are of those energies' mean size. The clean slab has no moment in rev-vdW-DF2, but r²SCAN+rVV10 has a magnetic state that is 41 meV an atom lower, which isn't used.", "method": "Plane-wave PAW DFT in our DFT code. rev-vdW-DF2 made the structures and vibrations, from starts that learned potentials proposed, and r²SCAN+rVV10, optB88-vdW and RPBE are single points on those structures. optB88-vdW is close kin to rev-vdW-DF2, so their agreement shows little. RPBE has no dispersion, so it binds large fragments too weakly, to the slab and to each other. A star marks what is adsorbed. Energies are electronic, with no zero-point energy unless they say so. PET-MAD ran with D3 dispersion. The slab is Al32Co32, with its lowest 32 atoms held, in a cell of 0.91 nm² by 25 Å, with a dipole correction. Its k-mesh is 2×2 shifted for structures and 3×3 shifted for energies, which are extrapolated from a Gaussian smearing of 0.2 eV. Each energy had a search for lower electronic states. rev-vdW-DF2's also tested for a magnet, and the other methods have spin only where it found one. In a bond or a structure the slab's atoms are marked (s) and the layer's (l), and z is from the slab's highest atom under the layer alone. Atoms count as bonded within 1.22 times the sum of their covalent radii plus 0.1 Å, and hollows of different stacking aren't told apart. Wavenumbers are with the slab held still, so by the reduced mass the stretch of a bond to one of its atoms is too low, by up to about half where that atom is much the lighter. The layer is held still too, so the stretch of a heavy atom's bond to one of its light atoms can be several times too low. The layer's copies are spectators, and whatever the equation names is added to them. Every structure has that same count, which stay whole on the slab but are arranged anew, and its energy is taken against the layer alone, as its own search arranged it, which needn't be the lowest way. What is added can squeeze the spectators into the rest of a small cell, which can cost more than on a wide face at this coverage. Only a metal atom that is added, bare or in a complex, may bond to spectators, and not if one of its ligands is their like. Any other bond to one counts as another species, and so as another step. Whether such a layer would form, or last at a process's temperature, isn't tested here. Each reactant and product is at its lowest found, in a cell of its own with the whole layer. But AlH3(N(CH3)3)* was sought by landing the free molecule, so a lower form may lie behind a barrier. A path may pass through such a form, and the values still count from the given one.", "the_layer_alone_in_rev-vdW-DF2": {"copies_by_their_bonds": {"C to 1 Co (×3)": 2, "C to 1 Al and 1 Co; C to 1 Co (×2)": 1}}, "search": "The learned potential PET-MAD began 18 scans and 40 guesses with the bonds half made, tried tops in 64 further arrangements of the spectators, and refined the lowest. DFT tried 2 of its lowest paths, and a lower one may exist. Moves between sites, of the spectators too, are taken to be faster than the step.", "known_errors": ["Against 15 barriers of small molecules on Ru, Rh, Ir and NiAl, derived from measurements (three are those of functionals that match molecular beams, one of them RPBE), the mean absolute error was 0.41 eV (46% of the mean size) in rev-vdW-DF2, 0.50 (55%) in r²SCAN+rVV10, 0.35 (39%) in optB88-vdW and 0.16 (18%) in RPBE. On average rev-vdW-DF2 put the 7 from the gas 0.56 eV (77%) too low, the 5 splittings on the surface 0.29 eV (31%) too low and the 3 recombinations 0.28 eV (22%) too high. In rev-vdW-DF2, 29 differences between them of over 0.2 eV (0.87 on average) were 58% off, and 86% had the right sign. So rev-vdW-DF2 missed our pass mark (0.2 eV and 25%, with differences under 50% off and 85% right in sign). RPBE met it. Trends between faces are barely tested. No measured case had a halogen, a precursor or a large ligand, or was on Mo or a silicide.", "In all 26 whole reactions that were checked against tabulated enthalpies (of metal halides, carbonyls and RuO₄), all four methods put the way from the gaseous precursor to the film too far uphill, by a mean 1.6 to 1.9 eV a molecule (47% to 57% of the mean size). Their spread doesn't show this error, and how it's shared among the steps is unknown.", "That check is of clean faces. Among spectators only two values were checked, water's binding among O on Ru and CO's barrier to burning among O on Rh (with 0.44 of a layer, against the measured 0.5), and the mean absolute error was 0.18 eV (20% of the mean size) in rev-vdW-DF2, 0.33 (37%) in r²SCAN+rVV10, 0.18 (21%) in optB88-vdW and 0.27 (30%) in RPBE. These are too few for a pass.", "A lower arrangement may exist. A fragment that is no step's reactant has seldom had such a start.", "Of 161 random states and tops on covered faces, a search twice as long from another seed found one lower by over 0.1 eV for 29 (18%), by 1.12 eV at most, and only a higher one for 25. It found one for 1 of the 2 that had none.", "In 14 random cases with no spin in the narrower cells, VASP's r²SCAN+rVV10 gave the saddles' heights over their two ends within 0.008 eV of this program's on average (1.0% of their mean size), and 0.04 eV at worst."], "outcome": "The top is a saddle that was converged on DFT's forces, with a negative curvature along its mode. DFT relaxations from its two sides gave the structures before and after it. Those could stop at 0.05 eV/Å, so either may be a shelf and no true minimum.", "top_above_the_reactants_eV": {"covered": {"rev-vdW-DF2": 0.26, "r²SCAN+rVV10": 0.28, "optB88-vdW": 0.28, "RPBE": 0.27, "range": "0.02 eV, 7% of their mean size (0.02 eV without RPBE)"}, "clean": {"rev-vdW-DF2": 0.04, "r²SCAN+rVV10": 0.05, "optB88-vdW": 0.05, "RPBE": 0.04}}, "top_above_the_free_molecule_eV": {"covered": {"rev-vdW-DF2": -2.49, "r²SCAN+rVV10": -3.04, "optB88-vdW": -2.38, "RPBE": -1.05, "range": "1.99 eV, 89% of their mean size (0.66 eV without RPBE)", "signs": "agree"}, "clean": {"rev-vdW-DF2": -3.4, "r²SCAN+rVV10": -3.87, "optB88-vdW": -3.24, "RPBE": -2.44}}, "rise_of_the_top_from_the_clean_face_eV": {"rev-vdW-DF2": 0.91, "r²SCAN+rVV10": 0.83, "optB88-vdW": 0.86, "RPBE": 1.39, "range": "0.56 eV, 56% of their mean size (0.08 eV without RPBE)", "signs": "agree"}, "entrance": "PET-MAD pressed the molecule through the layer onto the slab and lifted it off in several ways, and DFT relaxed only the highest point of the lowest one or two, with the height of its centre held and springs that keep its bonds from stretching far, which can raise it. A point whose layer then moved by over 0.8 Å is passed over, so the easiest way in may be lower. It lay 3.1 Å from the slab, and at -0.54 eV against the free molecule in rev-vdW-DF2. So no clear barrier over the gas was seen, but the potential may hide one further in. The layer moved by up to 0.4 Å in that relaxation, so a point further in may lie higher.", "rates": {"about": "By transition-state theory, at kT/h over the highest in free energy of the top and the two sides, with no tunnelling, diffusion or count of equivalent paths. Where two fragments meet, a constant is per site, and is to be multiplied by both coverages. The adsorbate's atoms vibrate harmonically on a rigid slab, with imaginary modes and those under 50 cm⁻¹ raised to that, which understates the entropy of what is loosely bound. They leave out the layer's own vibrations and the entropy of its arrangements. The products apart have no energy here, so no rise to them is counted.", "°C": [200, 300, 400], "forward": {"rev-vdW-DF2_zero_point_change_to_the_top_eV": -0.05, "rev-vdW-DF2_prefactor_over_the_top_at_300_°C_per_s": "9.6e+12", "log10_rate_constant_per_s": {"rev-vdW-DF2": [10.7, 11.2, 11.5], "r²SCAN+rVV10": [10.4, 10.9, 11.3], "optB88-vdW": [10.4, 10.9, 11.3], "RPBE": [10.5, 11.0, 11.3], "range": [0.3, 0.3, 0.2], "range_without_RPBE": [0.3, 0.3, 0.2]}}, "from_the_gas": {"about": "Of an ideal gas that is trapped at every collision, and then either leaves or takes this step, on 15 sites a nm². It assumes a free way to where the path begins, which may be a ready hole in the layer, so the real chance may be orders of magnitude lower.", "collisions_per_site_and_s_at_10_Pa": [8600.0, 7800.0, 7200.0], "log10_chance_per_collision_if_the_way_in_is_free": {"rev-vdW-DF2": [0.0, 0.0, 0.0], "r²SCAN+rVV10": [0.0, 0.0, 0.0], "optB88-vdW": [0.0, 0.0, 0.0], "RPBE": [0.0, 0.0, 0.0], "range": [0.0, 0.0, 0.0], "range_without_RPBE": [0.0, 0.0, 0.0]}}}, "in_rev-vdW-DF2": {"apart": {"AlH3(N(CH3)3)*": "Al to 2 Al and 2 Co; H to 1 Co (×2)", "H*": "H to 1 Al and 2 Co"}, "along_the_path": {"before": {"eV_against_the_top_on_the_structures_mesh": -0.17, "parting_Al1–H15_Å": 1.82, "bonded": "Al to 2 Al and 2 Co; H to 1 Co (×2)"}, "top": {"eV_against_the_top_on_the_structures_mesh": 0.0, "parting_Al1–H15_Å": 2.43, "bonded": "Al to 2 Al and 2 Co; H to 1 Al and 1 Co; H to 1 Co"}, "after": {"eV_against_the_top_on_the_structures_mesh": -0.05, "parting_Al1–H15_Å": 2.81, "bonded": "Al to 2 Al and 2 Co; H to 1 Al and 2 Co; H to 1 Co"}}, "at_the_top": {"bonds_to_the_slab_Å": {"Al1–Co(s)": [2.31, 2.4], "Al1–Al(s)": [2.61, 2.97], "H15–Co(s)": [1.55], "H15–Al(s)": [1.98], "H16–Co(s)": [1.58]}, "own_bonds_Å": {"Al1–N6": 2.09, "C2–N6": 1.49, "N6–C7": 1.49, "N6–C11": 1.48, "Al1–H16": 1.78, "Al1–H17": 1.65}, "bader_charge_e": 0.28, "bader_charges_e": {"Al1": 1.97, "C2": 0.28, "N6": -1.12, "C7": 0.28, "C11": 0.28}, "work_function_eV": {"the_layer_alone": 4.0, "with_it": 2.46}, "wavenumbers_cm-1": "459i 61 64 81 127 156 172 239 268 271 293 303 313 378 412 419 502 600 635 710 804 974 985 1029 1079 1083 1171 1211 1222 1226 1382 1388 1421 1425 1433 1436 1448 1453 1464 1588 1671 1688 2919 2922 2928 3006 3009 3012 3036 3046 3051", "to_the_nearest_spectators_Å": ["H13–H(l) 1.92", "H16–H(l) 1.95", "H17–H(l) 2.07"], "structure_Å": "Al1 0.00 0.00 1.74; C2 0.83 1.10 4.26; H3 0.07 1.85 4.00; H4 1.78 1.37 3.77; H5 0.97 1.08 5.35; N6 0.39 -0.23 3.78; C7 -0.89 -0.59 4.45; H8 -0.73 -0.63 5.54; H9 -1.65 0.15 4.20; H10 -1.22 -1.58 4.09; C11 1.41 -1.24 4.12; H12 1.09 -2.23 3.75; H13 2.37 -0.98 3.66; H14 1.54 -1.29 5.21; H15 1.18 1.98 0.96; H16 -0.74 -1.59 1.46; H17 -1.34 0.90 2.10; Al(s) -1.56 0.98 -0.11; Al(s) 1.84 -1.39 -0.13; Co(s) 0.99 0.91 -0.14; Co(s) -0.63 -1.40 -0.10; Al(s) 0.13 3.20 -0.19; H(l) 3.66 -0.52 2.31; H(l) -1.83 -2.89 2.43; H(l) -1.35 2.95 2.32"}}, "doubts": ["Some of these results are doubtful; see the notes after them."], "notes_on_the_results": {"doubts": ["On PET-MAD 21 of 112 starts of AlH3(N(CH3)3)* on the clean face broke up, so it may split as it lands. Its state is only the lowest that stayed whole."]}, "run_times": ["a search for a fragment's layers with the learned potential PET-MAD (128 atoms): 2,204 s on 16 vCPUs (AMD EPYC).", "anneals by molecular dynamics, and relaxations with a learned potential, and not DFT (88 atoms): 140 s on one shared H100.", "relaxations with a learned potential, and not DFT (88 atoms): 2 s on one shared H100.", "rev-vdW-DF2 relaxation of a slab in our DFT code, 4 runs (88 atoms): 90 to 140 s each on 16 vCPUs (AMD EPYC).", "rev-vdW-DF2 single point on a slab in our DFT code, with a search for lower electronic states, 3 runs (88 to 105 atoms): 59 to 2,374 s each on 16 vCPUs (AMD EPYC, Intel Xeon).", "a search for a fragment's poses with the learned potential PET-MAD (81 atoms): 1,030 s on 16 vCPUs (AMD EPYC).", "a search for a step's saddles with the learned potential PET-MAD, 2 runs (81 to 105 atoms): 475 to 1,387 s each on 16 vCPUs (AMD EPYC, Intel Xeon).", "a search for a fragment's poses among spectators with the learned potential PET-MAD (105 atoms): 1,000 s on 16 vCPUs (AMD EPYC).", "rev-vdW-DF2 search for a saddle and its ends in our DFT code, with the learned potential PET-MAD choosing the steps (105 atoms): 418 s on 16 vCPUs (Intel Xeon).", "r²SCAN+rVV10 single point on a slab in our DFT code, with a search for lower electronic states, 2 runs (88 to 105 atoms): 133 to 452 s each on 16 vCPUs (AMD EPYC, Intel Xeon).", "optB88-vdW single point on a slab in our DFT code, with a search for lower electronic states, 2 runs (88 to 105 atoms): 56 to 86 s each on 16 vCPUs (AMD EPYC, Intel Xeon).", "RPBE single point on a slab in our DFT code, with a search for lower electronic states, 2 runs (88 to 105 atoms): 33 to 56 s each on 16 vCPUs (AMD EPYC, Intel Xeon).", "rev-vdW-DF2 force constants of an adsorbate by finite differences in our DFT code, 3 runs (105 atoms): 252 to 606 s each on 16 vCPUs (AMD EPYC)."]}